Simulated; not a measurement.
{"formula": "Ti5Zn2", "space_group": "C2/m", "property": "a calculation that gave no result", "of": {"calculation": "magnetocrystalline anisotropy", "settings": {"functional": "r2SCAN", "self-consistent": false}}, "method": {"name": "magnetocrystalline anisotropy, for the crystal as relaxed in r²SCAN", "program": "dft"}, "caution": "The crystal's structure or ground state is in some doubt; see the notes after the results.", "structure": {"cell": {"a": 10.985, "b": 3, "c": 7.122, "beta": 103.42}, "sites": [["Ti", "2a", 0, 0, 0], ["Ti", "4i", 0.1385, 0, 0.44], ["Ti", "4i", 0.279, 0, 0.8426], ["Zn", "4i", 0.4319, 0, 0.2696]], "relaxed_in": "r²SCAN", "starting_structure": "a calculated one from the Alexandria database"}, "ground_state": {"method": "r²SCAN", "program": "dft", "energy_above_hull_meV_per_atom": 48, "magnetic_order": "ferrimagnetic", "kind_of_order_is_decided_in_this_method": false}, "notes_on_the_results": {"notes": ["The anisotropy is not settled, since the spins' response to spin–orbit coupling could not be solved.", "The remaining notes are on the crystal's structure and ground state.", "The magnetic order is undecided, since the lowest states are too close to rank with confidence. DFT often gives a metal weak moments that the real one lacks, so this one's may not be real.", "In its magnetic order, a distortion strains the crystal by up to 0.5% and shifts atoms by up to 0.01 Å, which is averaged out in the structure that is given."]}, "run_times": {"this_calculation": ["r²SCAN single point with force-theorem magnetic anisotropy, stopped by an error (14 atoms, 168 k-points, spin-polarised): 81 s on 16 vCPUs (AMD EPYC)."]}}